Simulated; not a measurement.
{"formula": "Ni2CoAl", "space_group": "F-43m", "property": "plasma frequency and Fermi velocity", "method": {"name": "r²SCAN", "program": "The DFT code and BoltzTraP2 26.3.1", "known_error": "In our tests on 28 metals, its plasma frequencies missed the measured ones by 13% in the median and were mostly too high, most of all in the magnets Fe and FeSn, at 1.7 and 2.6 times the measured."}, "notes": ["BoltzTraP2 interpolated the bands from 405 irreducible k-points. The sums over the Fermi surface are at 300 K, without spin–orbit coupling. The plasma frequency is Drude's, unscreened. All electrons are taken to have one mean free path λ, which isn't calculated. Correlations that make electrons heavier are left out.", "These are the figures of the magnetic order that is given, and can change much with that order.", "The remaining notes are on the crystal's structure and ground state.", "r²SCAN puts the magnetic metals Cr, Fe and Co too low in energy beside many of their compounds, so one that has been made can seem unstable, most of all where that element is among its competing phases.", "r²SCAN can give a metal moments that are too large, or that the real one lacks, and can choose the wrong order."], "caution": "The crystal's structure or ground state is in some doubt; see the notes after the results.", "structure": {"cell": {"a": 5.648}, "sites": [["Ni", "4a", 0, 0, 0], ["Ni", "4c", 0.25, 0.25, 0.25], ["Co", "4b", 0.5, 0.5, 0.5], ["Al", "4d", 0.75, 0.75, 0.75]], "relaxed_in": "r²SCAN", "starting_structure": "a calculated one from the Alexandria database"}, "values": {"plasma_frequency_eV": 6.54, "rms_fermi_velocity_1e5_m_per_s": 4.59, "resistivity_times_mean_free_path_1e-16_ohm_m2": 6.96, "spin_polarisation_of_current_percent": 65}, "ground_state": {"method": "r²SCAN", "program": "dft", "energy_above_hull_meV_per_atom": 111, "magnetic_order": "ferromagnetic"}, "notes_on_the_results": {"notes": ["The mean plasma frequency is 5.94 eV for the majority spin and 2.74 eV for the minority spin, which add in squares. In these sums the two spins have 0.18 and 0.70 states per eV and atom, with root-mean-square velocities of 9.26 and 2.15 × 10⁵ m/s. With one relaxation time, the current's spin polarisation is 65%, in favour of the majority spin.", "The remaining notes are on the crystal's structure and ground state.", "The crystal's relaxation moved far from the starting structure.", "The crystal's relaxation began in space group I-4m2 with 4 atoms in the primitive cell, and ended within 0.03 Å of the higher symmetry of space group F-43m.", "Another structure of this formula, one built by analogy with a form of Ni₂MnAl, in space group Fm-3m, lies 11 meV per atom below the crystal."]}, "run_times": {"this_property": ["r²SCAN single point with band energies (4 atoms, 4,608 k-points, bands at 163 k-points, spin-polarised): 45 s on 4 vCPUs (Intel Xeon).", "r²SCAN single point with band energies, 2 runs (4 atoms, 4,608 k-points, spin-polarised): 18 s (bands at 320 k-points) and 20 s (bands at 405 k-points) on 16 vCPUs (Intel Xeon).", "BoltzTraP2, band interpolation and Boltzmann transport, 2 runs (4 atoms, 6 bands): 15 s (405 irreducible k-points) and 19 s (163 irreducible k-points) on 4 vCPUs (AMD EPYC).", "Together these used 15 vCPU-minutes."]}}